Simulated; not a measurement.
{"property": "adsorption energy", "adsorbate": "EtOH", "adsorbate_name": "ethanol", "adsorbate_formula": "C2H6O", "surface": "bare TiN(100)", "series": ["Adsorption of water and the alcohols, ROH, on bare TiN(100), changing the group R", "Adsorption of ethyl compounds, EtX, on bare TiN(100), changing the head group X", "Adsorption of EtOH on the bare (100) faces of cubic nitrides and carbides, changing the compound", "Adsorption of EtOH on the metals, nitrides and oxides that meet in selective deposition, changing the surface"], "definition": "The energy of the slab with one adsorbate, less those of the relaxed clean slab and the free adsorbate, so that a negative one means binding. It has no zero-point, thermal or spin–orbit term.", "method": "Plane-wave PAW DFT, with a dipole correction and Gaussian smearing of 0.2 eV, extrapolated to none. r²SCAN+rVV10 relaxed the slabs at a cutoff of 570 eV with a shifted 2×2 mesh, and their energies are single points with a Γ-centred 3×3 mesh. rev-vdW-DF2 and vdW-DF2 each relaxed the lowest structure and its references again, with no search of its own (so a looser form may be lower in it) and with the slab scaled to its own lattice, at 510 eV (570 for vdW-DF2). The free adsorbate is in a box, at Γ with 0.01 eV of smearing, relaxed from a conformer that the learned potential OrbMol chose. The DFT code's cutoffs are the middle of a smooth edge, and its single points have its search for lower electronic states. The slab's runs have no spin.", "slab": "The slab was cut from the bulk crystal, with 4 atomic layers. The lowest 2 are held at the bulk's places. Its cell has 52 Ti and 52 N, and one adsorbate on one side, which is 0.86 per nm².", "search": "The learned potential PET-MAD with D3 and another learned potential proposed poses from 240 starts and 48 further moves. DFT took a few steps in 10 trials, and went on to relax 4. The search was for the whole molecule, and didn't look for its reactions, whose products may lie much lower. Starts were put in contact, so a barrier may lie between the gas and a structure here.", "known_errors": "Against 5 measured energies of small molecules on RuO₂, IrO₂ and TiN, r²SCAN+rVV10 failed our check. It missed them by 0.47 eV on average (41% of their mean), mostly binding too strongly. The other methods' errors in the energies were 31% in rev-vdW-DF2, 17% in vdW-DF2 and 36% in RPBE. Against the RPA on its own structures, on Cu, Ru, Mo and TiN, r²SCAN+rVV10 bound molecules more strongly by 0.42 eV on average (44%, in 38 cases), and atoms and radicals by 0.45 eV (12%, in 17). rev-vdW-DF2 did so by 21% and 13%. In 70 random cases, two searches that were at least as thorough as this one differed by over 0.05 eV in five (by up to 1.2 eV, or about 50%), and in a sixth only one of them found a minimum with the molecule whole. So a lower structure is missed in a few per cent or more. In 25 cases, 1.3 to 2 times the area moved the energy by 0.02 eV on average (1%), and 0.19 at most. On ten metallic faces two more held layers moved CO's and O's energies by 0.06 eV on average (2%), and by 0.13 at most. ", "adsorption_energy_eV": {"r²SCAN+rVV10": -0.9, "rev-vdW-DF2": -0.78, "vdW-DF2": -0.73}, "agreement": "The 3 functionals agree on the sign. They span 0.17 eV, or 19% of r²SCAN+rVV10's value.", "log10_of_the_desorption_rate_per_s": {"about": "Only an estimate, which takes the binding energy for the barrier. Its prefactor of 1e16 per second is assumed, and could be off by two or three powers of ten. Each 0.1 eV of error in the energy is about another, and r²SCAN+rVV10 mostly binds too strongly, so the true rate is probably higher, and may lie outside the range. A reaction may come first.", "150 °C": {"r²SCAN+rVV10": 5, "range_over_the_functionals": [5, 7]}, "300 °C": {"r²SCAN+rVV10": 8, "range_over_the_functionals": [8, 10]}}, "in_r²SCAN+rVV10": {"geometry": {"about": "A bond here is a distance within 0.4 Å of the sum of two covalent radii, or 0.3 Å with H.", "binding": "Its O is bonded to 1 Ti of the surface. It donates 1 hydrogen bond.", "bonds_to_the_surface": {"adsorbate O (which had bonds to 1 C and 1 H) to surface Ti (which had 5 N among its neighbours)": {"ang": [2.29], "bond_index_ICOBI": [0.23]}}, "hydrogen_bonds_ang": [{"adsorbate O–H···N": 2.18}], "height_of_its_lowest_O_over_the_outermost_N_and_Ti_ang": 2.26, "its_most_changed_bonds_free_and_adsorbed_ang": {"C–O": [[1.426, 1.442]], "O–H": [[0.96, 0.973]]}, "angles_free_and_adsorbed_deg": {"at its bonded O": [[108.3], [108.9]]}, "largest_move_in_the_slab_but_for_H_ang": {"Ti": 0.08}, "shortest_distance_to_its_periodic_images_ang": 7.96}, "parts_of_the_energy_eV": {"straining_the_slab": 0.06, "straining_the_adsorbate": 0.01, "joining_the_two_in_those_shapes": -0.97}, "rVV10's_term_within_the_whole_eV": -0.28, "bader_charges_e": {"net_on_the_adsorbate's_atoms": -0.03, "at_its_closest_bonds_before_and_after": {"adsorbate O (which had bonds to 1 C and 1 H)": [-1.11, -1.17], "surface Ti (which had 5 N among its neighbours)": [1.84, 1.89]}}, "dipole_of_the_free_adsorbate_debye": 1.54, "work_function_clean_and_covered_eV": [2.78, 2.39], "d_band_centre_of_the_clean_site_from_the_fermi_level_eV": {"Ti": 0.83}, "other_relaxed_structures": [{"binding": "Its O is bonded to 1 Ti of the surface.", "closest_bonds": ["adsorbate O (which had bonds to 1 C and 1 H) to surface Ti (which had 5 N among its neighbours), 2.25 Å"], "energy_from_the_same_zero_eV": -0.88}], "structure": {"about": "In Å, from the slab's nearest atom, with z along the outward normal.", "cell_ang": [[10.77, 0.0, 0.0], [0.0, 10.77, 0.0], [0.0, 0.0, 27.0]], "adsorbate": ["C 1.72 -3.34 3.36", "C 1.46 -1.88 3.06", "O 0.33 -1.80 2.16", "H 1.93 -3.89 2.44", "H 0.85 -3.80 3.83", "H 2.58 -3.43 4.03", "H 1.21 -1.34 3.98", "H 2.33 -1.42 2.59", "H 0.13 -0.86 2.00"], "nearest_atoms_of_the_slab": ["N 0.00 0.00 0.00", "Ti 0.42 -2.11 -0.10", "N 2.50 -1.67 -0.03", "N 0.83 -4.17 -0.02", "Ti 2.91 -3.74 -0.18", "N -1.67 -2.50 -0.04", "Ti -2.08 -0.43 -0.18", "Ti 2.08 0.41 -0.18", "N 3.32 -5.81 -0.02", "Ti 4.57 -1.26 -0.18", "Ti 1.24 -6.22 -0.18", "Ti -0.41 2.07 -0.17", "N 4.15 0.82 -0.02"]}}, "as_the_other_functionals_relaxed_it": {"rev-vdW-DF2": {"lattice_longer_by_percent": 0.1, "bond_from_its_O_to_Ti_ang": 2.3}, "vdW-DF2": {"lattice_longer_by_percent": 2.5, "binding": "Its O is bonded to 1 Ti of the surface.", "bond_from_its_O_to_Ti_ang": 2.34}}, "orbital_levels_from_the_vacuum_eV": {"about": "An empty level within 1.2 eV of the vacuum is left out.", "r²SCAN+rVV10": {"free_adsorbate": {"highest_filled": -6.51}}}, "runs_below": "They are those on the slab with its adsorbate, and any that ran out of memory. The references' had like inputs, and are left out with their warnings. The first steps were stopped after six on purpose, which the DFT code can call a failure.", "run_times": ["relaxations with a learned potential, and not DFT (113 atoms): 55 s on one shared H100.", "search for poses with the learned potential PET-MAD-S 1.6.0 and D3 (113 atoms): 1,267 s on 16 vCPUs (AMD EPYC).", "r²SCAN+rVV10 first steps from several poses in the DFT code, 3 runs (113 atoms): 358 to 933 s each on 8 vCPUs (AMD EPYC).", "r²SCAN+rVV10 relaxation, 4 runs (113 atoms): 90 to 424 s each on 8 vCPUs (AMD EPYC).", "r²SCAN+rVV10 single point, 3 runs (113 atoms): 171 to 363 s each on 16 vCPUs (AMD EPYC).", "run in the DFT code that needed more memory: 362 s on 8 vCPUs (AMD EPYC).", "rev-vdW-DF2 relaxation (113 atoms): 220 s on 8 vCPUs (AMD EPYC).", "rev-vdW-DF2 single point (113 atoms): 57 s on 16 vCPUs (AMD EPYC).", "vdW-DF2 relaxation (113 atoms): 431 s on 8 vCPUs (AMD EPYC).", "vdW-DF2 single point (113 atoms): 73 s on 16 vCPUs (AMD EPYC)."]}